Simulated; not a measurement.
{"material": "amorphous SiO₂/largely crystalline HfO₂ with an oxide layer of 50% In and 50% Li", "family": "dipole layers between amorphous silica and largely crystalline hafnia", "design": {"dopant": "Li", "codopant": "In", "share": 50}, "added_cations_1e14_per_cm2": {"In": 3.63, "Li": 3.63}, "method": "Learned potentials made this structure. NEP89 quenched the two films, and PET-MAD relaxed them, and then, with every mass set to 25 u, melted the middle of the stack at 5000 K, held it at 3200 K for 4.5 ps, cooled it to 1400 K in 9 ps and then to 100 K, and relaxed it. r²SCAN at 500 eV (PAW, Γ point, dipole correction) then relaxed it for up to 12 steps, towards 0.12 eV/Å. Atoms tagged 0 stayed where the potentials put them, and those tagged 2 moved as one body. The undoped stacks' and crystalline oxides' values were calculated beforehand in the DFT code, with the same PAW files. A threshold shift is the vacuum step of a blank, which is the same stack with a layer of HfO₂, less this stack's.", "check_against_measurements": "This method missed its check: for six elements, differences between mean shifts were 0.32 V off, where 0.25 was allowed and predicting no change gives 0.44. That supports a large change's direction, and not its size. The other quantities are unchecked. No measured shift was compared for In. No measured shift was compared for Li.", "limits": "There is no silicon channel, gate metal or fixed charge, and the layer was put at the interface by hand. The potentials have no explicit long-range electrostatics. PET-MAD's energies favour large dipoles more than r²SCAN's do, so it probably exaggerates differences between layers. The slab's free faces can set its gap. The melt's height is fixed by an assumed volume for each oxide, which the added thickness mostly repeats.", "note": "This is one small glass. Its step scatters from glass to glass by 0.6 to 1.2 V, depending on the layer, so only the mean of many is a prediction. A state's shares are as the DFT code divides it among the atoms, and another division would give other shares.", "zero_of_the_shifts": "The blank only adds HfO₂ to HfO₂, which should shift nothing, yet its vacuum step lies 0.26 ± 0.05 V from that of the stack with no layer, for an unknown cause. So the zero of these shifts is unsure by about that much, and those from the blank were mostly more negative than the measured ones.", "threshold_shift_of_all_cells_V": {"mean": -0.662, "standard_error": 0.074, "cells": 127, "mean_from_the_stack_with_no_layer": -0.394}, "r2SCAN": {"vacuum_step_hafnia_less_silica_eV": 0.12, "slab_gap_eV": 3.453, "highest_filled_state_shares": {"Si": 0.0, "O": 0.94, "Hf": 0.04, "Li": 0.01, "In": 0.0}, "lowest_empty_state_shares": {"Si": 0.08, "O": 0.57, "Hf": 0.02, "Li": 0.04, "In": 0.29}, "threshold_shift_V": -1.593, "largest_force_left_eV_per_angstrom": 0.112, "dopants": {"In": {"effective_coordination_number": 4.03, "oxygen_bond_angstrom": 2.065, "share_of_its_oxygens_on_Si": 0.5, "share_of_its_oxygens_on_Hf": 0.43}, "Li": {"effective_coordination_number": 3.15, "oxygen_bond_angstrom": 1.959, "share_of_its_oxygens_on_Si": 0.64, "share_of_its_oxygens_on_Hf": 0.36}}, "Si_O_Si_bridges": 42, "oxygens_on_one_Si": 12, "O_O_bonds": 0}, "structure_from_the_learned_potentials": {"cell_angstrom": [10.5, 10.5, 28.0], "elements": "Si Si O O O O O Si O O Si O O O Si O O O Si O O Si Si O O O O Si O O O O Si O Si O Si O Si O O O O O Si O Si Si Si O O Si Si O O O O O O Si O O O O O Si O Si Si O Si O O O O Hf O Hf Hf Hf O O O O O O Hf Hf Hf O O O Hf Hf Hf O O O O O Hf O O O O Hf Hf O O Hf O Hf O O O Hf Hf O O O Hf Hf O O Hf O Hf Hf O Hf O Hf O O O O O O O O O O O O O Li In O O Li Li In O O In Li O O O In", "tags": "0001110101000000110010010001101100011110110111111000000001011011000101102221221221121121121221121121222211112222121212121211112221221111111122221111111111111111", "positions_angstrom": [[7.484, 8.54, 6.048], [7.099, 0.85, 6.036], [1.597, 6.34, 5.705], [6.525, 8.058, 14.308], [6.16, 6.361, 11.669], [7.787, 8.972, 10.93], [4.735, 9.194, 8.714], [1.926, 7.818, 11.049], [6.748, 2.186, 5.17], [5.026, 9.923, 12.513], [2.865, 2.581, 6.173], [6.34, 3.605, 7.28], [8.898, 7.745, 6.094], [1.711, 3.65, 5.736], [1.023, 4.974, 6.347], [5.766, 0.5, 6.936], [0.682, 7.765, 14.179], [8.113, 4.484, 11.669], [5.43, 6.338, 5.811], [4.28, 2.982, 5.532], [5.542, 3.707, 11.692], [6.027, 9.98, 8.186], [9.657, 0.68, 7.866], [10.344, 3.001, 11.268], [5.428, 6.012, 7.426], [2.886, 7.628, 7.662], [1.308, 4.886, 7.949], [8.759, 10.302, 17.054], [1.705, 6.63, 9.978], [9.919, 5.189, 6.155], [4.349, 1.733, 9.955], [0.017, 4.986, 12.87], [6.574, 5.019, 8.063], [10.076, 2.051, 8.661], [5.82, 3.424, 5.739], [1.603, 1.513, 9.973], [4.223, 2.854, 11.329], [8.419, 9.236, 15.901], [10.45, 8.745, 13.146], [6.456, 7.503, 5.382], [3.68, 1.914, 12.47], [10.063, 5.241, 10.117], [7.07, 8.876, 7.596], [0.52, 8.403, 11.638], [6.604, 4.91, 11.236], [6.486, 4.636, 9.596], [9.756, 4.496, 11.557], [8.053, 8.063, 14.811], [8.308, 10.18, 10.081], [3.097, 2.569, 7.772], [2.08, 8.963, 5.576], [1.762, 10.338, 6.406], [2.645, 7.499, 6.058], [8.332, 1.097, 7.056], [2.472, 10.2, 7.85], [7.482, 9.965, 5.236], [10.321, 6.966, 8.106], [2.646, 8.985, 10.119], [4.007, 6.961, 5.368], [0.608, 5.896, 9.076], [3.01, 7.412, 12.148], [2.395, 1.121, 5.652], [9.301, 9.91, 8.798], [3.084, 3.661, 10.403], [0.201, 0.15, 6.736], [9.241, 6.435, 6.984], [7.943, 5.784, 7.676], [10.47, 1.804, 10.246], [3.154, 8.936, 8.584], [9.309, 0.769, 10.827], [2.878, 2.373, 9.379], [5.884, 4.93, 5.084], [5.592, 4.151, 20.9], [5.594, 7.651, 20.893], [8.119, 0.658, 21.094], [0.246, 7.768, 18.733], [8.116, 7.656, 21.091], [4.335, 0.651, 22.477], [5.899, 0.671, 18.701], [9.585, 4.153, 22.489], [2.865, 7.648, 21.084], [0.879, 9.314, 16.611], [4.518, 2.147, 18.369], [0.344, 0.664, 20.896], [4.078, 4.513, 17.521], [1.375, 5.882, 19.266], [4.336, 4.149, 22.483], [8.53, 2.825, 17.072], [2.861, 9.129, 17.032], [5.625, 2.403, 22.857], [9.759, 2.272, 18.607], [0.341, 4.151, 20.906], [9.585, 7.654, 22.478], [7.855, 6.047, 17.357], [0.442, 4.024, 18.82], [3.186, 2.397, 22.912], [1.587, 9.384, 19.191], [3.524, 7.422, 18.248], [0.377, 9.406, 22.84], [0.877, 6.871, 17.078], [1.753, 9.402, 21.373], [0.343, 7.65, 20.896], [2.869, 0.654, 21.087], [3.186, 9.399, 22.898], [9.269, 4.609, 17.891], [0.615, 0.706, 18.65], [5.621, 3.97, 18.709], [8.861, 8.412, 13.414], [8.435, 5.909, 22.911], [9.588, 0.655, 22.481], [5.596, 0.661, 20.898], [1.749, 2.401, 21.386], [8.931, 7.183, 18.513], [5.625, 9.402, 22.845], [7.456, 0.798, 17.288], [7.001, 5.904, 21.383], [3.192, 2.589, 16.813], [8.117, 4.154, 21.103], [9.308, 3.406, 15.431], [3.187, 5.904, 22.909], [5.444, 7.845, 18.731], [7.004, 9.406, 21.381], [9.497, 9.796, 18.419], [2.18, 0.849, 17.297], [1.049, 0.4, 15.274], [6.887, 2.441, 19.283], [4.334, 7.648, 22.473], [1.749, 5.898, 21.385], [8.438, 9.405, 22.909], [2.594, 5.881, 17.084], [0.376, 5.906, 22.857], [7.001, 2.405, 21.388], [3.425, 7.471, 15.804], [6.892, 4.114, 17.141], [2.259, 5.214, 15.068], [6.289, 7.332, 17.052], [4.634, 9.762, 17.847], [6.458, 5.888, 19.172], [6.691, 9.378, 19.309], [1.644, 2.399, 19.335], [8.437, 2.404, 22.917], [5.625, 5.903, 22.849], [0.377, 2.401, 22.86], [2.866, 4.15, 21.1], [2.936, 10.032, 15.105], [10.435, 7.699, 15.819], [0.584, 4.011, 14.652], [8.58, 6.728, 15.56], [4.525, 1.989, 15.538], [5.293, 7.588, 15.563], [6.099, 2.18, 9.022], [6.328, 8.344, 12.247], [0.265, 10.282, 13.552], [1.582, 4.005, 17.179], [4.367, 0.669, 14.025], [3.859, 0.058, 11.197], [1.709, 2.268, 15.078], [9.836, 0.914, 16.462], [6.868, 0.325, 9.35], [2.512, 6.933, 14.014]]}, "structure_after_r2SCAN": {"cell_angstrom": [10.5, 10.5, 28.0], "elements": "Si Si O O O O O Si O O Si O O O Si O O O Si O O Si Si O O O O Si O O O O Si O Si O Si O Si O O O O O Si O Si Si Si O O Si Si O O O O O O Si O O O O O Si O Si Si O Si O O O O Hf O Hf Hf Hf O O O O O O Hf Hf Hf O O O Hf Hf Hf O O O O O Hf O O O O Hf Hf O O Hf O Hf O O O Hf Hf O O O Hf Hf O O Hf O Hf Hf O Hf O Hf O O O O O O O O O O O O O Li In O O Li Li In O O In Li O O O In", "tags": "0001110101000000110010010001101100011110110111111000000001011011000101102221221221121121121221121121222211112222121212121211112221221111111122221111111111111111", "positions_angstrom": [[7.484, 8.54, 6.048], [7.099, 0.85, 6.036], [1.597, 6.34, 5.705], [6.625, 7.883, 14.276], [6.217, 6.276, 11.646], [7.854, 8.885, 10.849], [4.735, 9.194, 8.714], [1.977, 7.766, 11.017], [6.748, 2.186, 5.17], [5.21, 9.84, 12.451], [2.865, 2.581, 6.173], [6.34, 3.605, 7.28], [8.898, 7.745, 6.094], [1.711, 3.65, 5.736], [1.023, 4.974, 6.347], [5.766, 0.5, 6.936], [0.757, 7.636, 14.1], [8.171, 4.401, 11.653], [5.43, 6.338, 5.811], [4.28, 2.982, 5.532], [5.605, 3.61, 11.657], [6.027, 9.98, 8.186], [9.657, 0.68, 7.866], [10.401, 2.965, 11.241], [5.428, 6.012, 7.426], [2.886, 7.628, 7.662], [1.308, 4.886, 7.949], [8.945, 10.066, 16.966], [1.769, 6.592, 9.93], [9.919, 5.189, 6.155], [4.392, 1.685, 9.899], [0.09, 4.895, 12.885], [6.574, 5.019, 8.063], [10.076, 2.051, 8.661], [5.82, 3.424, 5.739], [1.624, 1.467, 9.936], [4.279, 2.761, 11.314], [8.617, 8.973, 15.835], [10.501, 8.611, 13.083], [6.456, 7.503, 5.382], [3.783, 1.757, 12.417], [10.098, 5.231, 10.135], [7.07, 8.876, 7.596], [0.543, 8.296, 11.566], [6.664, 4.825, 11.229], [6.534, 4.574, 9.58], [9.817, 4.451, 11.57], [8.162, 7.833, 14.747], [8.337, 10.139, 10.058], [3.097, 2.569, 7.772], [2.08, 8.963, 5.576], [1.762, 10.338, 6.406], [2.645, 7.499, 6.058], [8.332, 1.097, 7.056], [2.472, 10.2, 7.85], [7.482, 9.965, 5.236], [10.321, 6.966, 8.106], [2.654, 8.971, 10.111], [4.007, 6.961, 5.368], [0.616, 5.891, 9.077], [3.074, 7.372, 12.097], [2.395, 1.121, 5.652], [9.318, 9.891, 8.765], [3.118, 3.585, 10.434], [0.201, 0.15, 6.736], [9.241, 6.435, 6.984], [7.943, 5.784, 7.676], [10.502, 1.766, 10.233], [3.154, 8.936, 8.584], [9.336, 0.731, 10.802], [2.908, 2.328, 9.375], [5.884, 4.93, 5.084], [5.798, 3.911, 20.768], [5.8, 7.412, 20.762], [8.326, 0.418, 20.962], [0.425, 7.537, 18.625], [8.323, 7.416, 20.959], [4.541, 0.411, 22.346], [6.08, 0.436, 18.594], [9.791, 3.914, 22.358], [3.071, 7.408, 20.953], [1.049, 9.126, 16.511], [4.701, 1.922, 18.279], [0.551, 0.424, 20.764], [4.228, 4.289, 17.436], [1.575, 5.64, 19.122], [4.543, 3.909, 22.351], [8.697, 2.576, 16.972], [3.038, 8.923, 16.947], [5.831, 2.163, 22.725], [9.953, 2.037, 18.494], [0.547, 3.911, 20.774], [9.792, 7.414, 22.346], [8.02, 5.791, 17.258], [0.618, 3.794, 18.696], [3.392, 2.157, 22.78], [1.794, 9.152, 19.059], [3.706, 7.201, 18.138], [0.583, 9.166, 22.708], [1.062, 6.677, 16.956], [1.96, 9.162, 21.241], [0.549, 7.41, 20.764], [3.075, 0.414, 20.955], [3.393, 9.159, 22.766], [9.44, 4.359, 17.773], [0.808, 0.476, 18.548], [5.799, 3.727, 18.592], [8.918, 8.236, 13.324], [8.642, 5.669, 22.779], [9.795, 0.415, 22.349], [5.802, 0.421, 20.766], [1.956, 2.161, 21.254], [9.123, 6.943, 18.371], [5.831, 9.162, 22.713], [7.636, 0.548, 17.183], [7.208, 5.664, 21.251], [3.353, 2.381, 16.754], [8.323, 3.915, 20.971], [9.459, 3.16, 15.324], [3.393, 5.664, 22.777], [5.628, 7.62, 18.612], [7.21, 9.166, 21.25], [9.686, 9.563, 18.328], [2.36, 0.624, 17.18], [1.205, 0.207, 15.178], [7.085, 2.206, 19.148], [4.54, 7.409, 22.341], [1.955, 5.659, 21.253], [8.644, 9.165, 22.777], [2.769, 5.677, 16.982], [0.582, 5.666, 22.725], [7.207, 2.165, 21.256], [3.588, 7.272, 15.708], [7.052, 3.867, 17.018], [2.421, 5.051, 14.938], [6.461, 7.09, 16.938], [4.814, 9.54, 17.739], [6.665, 5.65, 19.042], [6.888, 9.143, 19.174], [1.854, 2.182, 19.185], [8.644, 2.164, 22.785], [5.831, 5.663, 22.718], [0.583, 2.161, 22.728], [3.072, 3.91, 20.968], [3.076, 9.811, 14.972], [10.55, 7.541, 15.759], [0.742, 3.835, 14.642], [8.701, 6.473, 15.43], [4.705, 1.809, 15.486], [5.426, 7.25, 15.474], [6.183, 2.211, 9.085], [6.476, 8.245, 12.235], [0.314, 10.145, 13.478], [1.724, 3.802, 17.021], [4.501, 0.513, 13.98], [4.012, -0.016, 11.191], [1.886, 2.064, 14.978], [9.999, 0.687, 16.36], [6.892, 0.303, 9.351], [2.592, 6.823, 13.956]]}, "run_times": ["melt and quench of 2 cells with the learned potential PET-MAD, 64 runs (160 atoms): 4,083 to 8,524 s each on 4 vCPUs (AMD EPYC).", "r²SCAN relaxation, 127 runs (160 atoms): 105 to 904 s each on 16 vCPUs (AMD EPYC, Intel Xeon).", "HSE06 single point, 4 runs (160 atoms): 442 to 1,433 s each on 16 vCPUs (AMD EPYC, Intel Xeon)."]}